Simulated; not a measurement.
{"formula": "Ba2PrRuO6", "space_group": "Fm-3m", "property": "relaxed structure and formation energy", "method": {"name": "r²SCAN", "program": "our DFT code", "known_error": "On compounds of trivalent lanthanides with 4f in the core in our tests, it missed measured volumes by 1.5% and five formation enthalpies by 0.1 eV per atom on average. Its competing phases and elements may have used any of our builds. Put on one zero, their energies agreed within 0.13 meV per atom in nine of ten, but about one magnetic run in fifty ended in another state."}, "notes": ["A learned potential took the relaxation's first steps, and DFT finished it. No distortion of lower symmetry was looked for, except any that an order of spins or orbitals brings, so the crystal may be unstable against one.", "The hull is built from a list of measured and predicted phases of these elements, in the same method. Most of those were relaxed by a learned potential and then loosely by DFT, which in a few left the potential's cell as it was.", "The formation energy is relative to bcc Ba, double hcp Pr, hcp Ru and O₂ molecules.", "Pr is calculated as trivalent, with its 4f electrons held in the core, so their moment and levels are left out. Its PAW file is pslibrary's, regenerated with an added f projector that was set by agreement with VASP.", "Holding 4f in the core leaves false steps in formation energy from one lanthanide to the next. In our tests against measurement, and relative to La₂O₃, the sesquioxides in plain r²SCAN are bound too weakly by 0.4 eV for each Pr, 0.25 for Nd and 0.1 for Sm, and too strongly by up to 0.1 for Tb to Er and 0.2 for Tm. Gd's and Lu's, with 4f in the valence, are 0.15 and 0.2 too weak on that scale. The steps are smaller in alloys. The energy above the hull mostly cancels these steps. A frozen 4f shell overstates the lanthanides' contraction. In our r²SCAN tests against measured cells, insulators' volumes were typically 2% too large with Pr or Nd and 1 to 2% too small with Dy to Tm, against 0.5% too large with Y, La or Lu. Pr's filled 4f level can really lie above the anions' bands, and narrow the gap greatly. Pr₂O₃'s measured optical gap is 3.9 eV (quoted by Boust et al., arXiv:2110.00400), while in our test HSE06 gave 5.3 with Pr's 4f shell frozen.", "Its gap is called direct or indirect in the zone of the magnetic cell, which is twice as large as the crystal's primitive cell and folds its bands.", "The calculation leaves out spin–orbit coupling, which is strong on Ru, and can change or remove the moments, and with them the order and any gap.", "r²SCAN can choose the wrong magnetic order, or give one to a crystal that really has none."], "caution": "Some of these results are doubtful; see the notes after them.", "structure": {"cell": {"a": 8.554}, "sites": [["Ba", "8c", 0.25, 0.25, 0.25], ["Pr", "4a", 0, 0, 0], ["Ru", "4b", 0.5, 0.5, 0.5], ["O", "24e", 0.2719, 0, 0]], "relaxed_in": "r²SCAN", "before_relaxation": {"source": "a calculated one from the Materials Project", "space_group": "Fm-3m", "cell": {"a": 8.631}, "sites": [["Ba", "8c", 0.25, 0.25, 0.25], ["Pr", "4a", 0, 0, 0], ["Ru", "4b", 0.5, 0.5, 0.5], ["O", "24e", 0.2705, 0, 0]]}}, "values": {"formation_energy_eV_per_atom": -2.616, "energy_above_hull_meV_per_atom": 0, "band_gap_eV": 1.0, "gap_is_direct": false, "least_direct_gap_eV": 1.19, "density_g_per_cm3": 6.5, "volume_Å3_per_atom": 15.65, "magnetic_order_without_4f_moments": "antiferromagnetic", "kind_of_order_is_decided_in_this_method": true, "net_moment_without_4f_moments_μB_per_formula_unit": 0.0, "dimensions_of_bonding": 3, "is_polar": false, "nearest_neighbours_Å": {"Ru–O": 1.95, "Pr–O": 2.33, "Ba–O": 3.03}, "neighbours": {"Ba": "12 O at 3.03 Å [BaO₁₂ cuboctahedron]", "Pr": "6 O at 2.33 Å [PrO₆ octahedron]", "Ru": "6 O at 1.95 Å [RuO₆ octahedron]", "O": "1 Ru at 1.95 Å, 1 Pr at 2.33 Å and 4 Ba at 3.03 Å"}, "shortest_distances_of_other_pairs_Å": {"Ba–Pr": 3.7, "Ba–Ru": 3.7}, "lowest_mixture_of_other_formulas": [{"formula": "Ba5Ru2O10", "space_group": "C222_1", "share_of_atoms": 0.68, "formation_energy_eV_per_atom": -2.357, "structure_is_by_analogy": true}, {"formula": "Pr3RuO7", "space_group": "Cmcm", "share_of_atoms": 0.22, "formation_energy_eV_per_atom": -2.873, "structure_is_from": "the Materials Project"}, {"formula": "Pr2O3", "space_group": "Ia-3", "share_of_atoms": 0.1, "formation_energy_eV_per_atom": -3.548, "structure_is_from": "the Materials Project"}], "energy_above_that_mixture_meV_per_atom": -27}, "notes_on_the_results": {"notes": ["Through its 12 O, Ba shares faces with 6 Ba, 4 Pr and 4 Ru, and corners with 12 Ba. Through its 6 O, Pr shares faces with 8 Ba, and corners with 6 Ru. Through its 6 O, Ru shares faces with 8 Ba, and corners with 6 Pr.", "The Ba₅Ru₂O₁₀ in the mixture lies 10 meV per atom below a measured form, which is in space group P6_3/mmc (COD 4030644).", "Another structure of this formula, in space group C2/m, lies 4 meV per atom below the crystal, which counts as a tie, and has nearly the same volume.", "Without a U, the gap in r²SCAN of a compound with moments on an open d shell can be several times too narrow."]}, "run_times": {"relaxation_and_ground_state": ["The learned potential PET-OMat, first guess at the structure, which DFT may not use (10 atoms): 6 s on 4 vCPUs (Intel Xeon).", "Our DFT code, r²SCAN single point, 9 runs: from 8 s (10 atoms, 5×5×5 k-mesh, light settings) to 23 s (20 atoms, 64 k-points, spin-polarised, light settings) on 4 vCPUs (AMD EPYC), summing to 2.1 min.", "Our DFT code, r²SCAN relaxation (10 atoms, 5×5×5 k-mesh, spin-polarised, 5 steps): 17 s on 4 vCPUs (AMD EPYC).", "Our DFT code, r²SCAN single point with band energies, 3 runs (20 atoms, 108 k-points, spin-polarised): from 15 s (bands at 21 k-points) to 28 s (bands at 65 k-points) on 16 vCPUs (AMD EPYC), summing to 60 s.", "Together these used 26 vCPU-minutes."]}}